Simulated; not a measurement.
{"formula": "Ta6MnGa2", "space_group": "P-62m", "property": "magnetic ground state among collinear orders", "method": {"name": "r²SCAN", "program": "dft", "known_error": "On metals of V to Ni other than oxides and halides in our tests, it told rightly whether a magnet has a net moment or is an antiferromagnet in 82 of 96, made strong magnets' net moments 14% too large on average, and gave moments to 13 of 22 that have no magnetic order. Its competing phases and elements may have used any of our builds. Put on one zero, their energies agreed within 0.13 meV per atom in nine of ten, but about one magnetic run in fifty ended in another state."}, "notes": ["The values leave out spin–orbit coupling."], "values": {"magnetic_order": "none", "kind_of_order_is_decided_in_this_method": true, "net_moment_μB_per_formula_unit": 0.0}, "structure": {"cell": {"a": 7.306, "c": 3.215}, "sites": [["Ta", "3f", 0.4033, 0, 0], ["Ta", "3g", 0.7442, 0, 0.5], ["Mn", "1a", 0, 0, 0], ["Ga", "2d", "1/3", "2/3", 0.5]], "relaxed_in": "r²SCAN", "starting_structure": "a calculated one from the Open Quantum Materials Database"}, "ground_state": {"method": "r²SCAN", "program": "dft", "energy_above_hull_meV_per_atom": 60}, "notes_on_the_results": {"notes": ["No lower state came from starting with parallel or opposed spins."]}}